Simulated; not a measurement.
{"formula": "Pb4Ga4GeS12", "space_group": "P-42_1c", "property": "refractive index and optical absorption", "method": {"name": "r²SCAN by independent particles, moved to HSE06's gap, without excitons, local fields, phonons or spin–orbit coupling", "program": "dft", "known_error": "In our tests on 54 crystals with direct gaps over 1.2 eV, it missed the refractive index measured below the gap by 3% on average, while Abbe numbers were about a quarter too high, and absorption near the edge was often only half the measured."}, "notes": ["If p, d or f levels of Pb form a band edge, spin–orbit coupling mixes them, which can brighten a weak or forbidden transition, though not one that parity forbids.", "The onsets share the error of HSE06's gap. In our tests on 56 compounds of Tl, Pb or Bi, HSE06 without spin–orbit coupling missed the measured gap by 0.5 eV on average, and was usually too wide.", "The remaining notes are on the crystal's structure and ground state.", "The gap in r²SCAN is typically 20 to 30% too narrow, by our tests.", "With spin–orbit coupling a gap in r²SCAN is usually too narrow, so it needn't be nearer the real one than the gap without."], "caution": "Some of these results are doubtful; see the notes after them.", "values": {"refractive_index_at_long_wavelengths": 2.6, "electronic_permittivity": 6.79, "refractive_index_at_589_nm": 2.8, "refractive_index_at_589_nm_by_polarisation": {"across c": 2.78, "along c": 2.82}, "birefringence_at_long_wavelengths": 0.028, "birefringence_at_589_nm": 0.039, "abbe_number": 11, "onset_of_direct_absorption_at_1_per_μm_eV": 3.25, "onset_above_band_gap_eV": 0.12, "onset_of_direct_absorption_at_10_per_μm_eV": 3.53, "direct_absorption_at_589_nm_per_μm": 0, "efficiency_of_an_ideal_solar_cell_0.5_μm_thick_by_direct_absorption_percent": 2.4}, "structure": {"cell": {"a": 12.782, "c": 6.21}, "sites": [["Pb", "8e", 0.0079, 0.3166, 0.4057], ["Ga", "8e", 0.148, 0.764, 0.957], ["Ge", "2a", 0, 0, 0], ["S", "8e", 0.019, 0.6406, 0.9652], ["S", "8e", 0.0923, 0.0966, 0.2294], ["S", "8e", 0.1898, 0.7943, 0.3092]], "relaxed_in": "r²SCAN", "starting_structure": "a measured one from the Crystallography Open Database"}, "ground_state": {"method": "r²SCAN", "program": "dft", "energy_above_hull_meV_per_atom": 6, "magnetic_order": "none"}, "notes_on_the_results": {"notes": ["Every transition is moved up by 0.44 eV, which makes the least direct gap 3.25 eV, as in HSE06. The band gap in HSE06 is 3.13 eV, and without phonons nothing is absorbed between the two.", "The transition across r²SCAN's least direct gap, at A, is weak: its Kane energy 2|p|²/m is 0.82 eV, as a mean over polarisations (0.00 across c and 2.5 along c). Several states lie at each end, and the Kane energy is summed over those at one end. The first transition at that point whose mean Kane energy is 1 eV or more lies 0.26 eV higher.", "The polarisations' onsets lie close together: their spread, from where one reaches 1 per μm to where all do, is 0.03 eV.", "Up to 10 eV, the mean ε₂, smoothed by 0.1 eV, has a peak of 12 at 4.8 eV.", "Sunlight (AM1.5G) offers 1.3 mA/cm² above the band gap of 3.13 eV, of which a film 500 nm thick on a mirror, with no reflection at its front, absorbs 0.9 by direct transitions. With only the radiative loss of a perfect absorber with that gap, a film's efficiency would be 2.4%.", "Spin–orbit coupling, which is left out, narrows the least direct gap by 0.29 eV, and may move the onsets by as much.", "The remaining notes are on the crystal's structure and ground state.", "The ground state's band edges weren't searched for again with spin–orbit coupling, so its gap with that may be too wide."]}, "run_times": {"this_property": ["HSE06 single point with band energies (42 atoms, 6 k-points, bands at 4 k-points): 48 s on 32 vCPUs (AMD EPYC).", "r²SCAN single point with independent-particle optics, 2 runs (42 atoms, 24 k-points): 35 s (1 k-point for the optics, 82 empty bands) and 12 min (185 empty bands, k·p interpolation between the k-points) on 16 vCPUs (AMD EPYC).", "Together these used 3.9 vCPU-hours."]}}